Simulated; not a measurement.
{"material": "amorphous As₁₉P₁₅Sb₁₀Te₅₆", "family": "selector and phase-change alloys", "design": {"base": "Te", "second": "Sb", "second_percent": 10, "third": "P", "third_percent": 15, "fourth": "As", "fourth_percent": 19}, "nominal_atomic_percent": {"As": 19.0, "P": 15.0, "Sb": 10.0, "Te": 56.0}, "method": "A learned potential (a NEP) cooled 6 melts of about 100 atoms (starting temperature 1200 K) at 0.7 K/ps, under 0.3 GPa, and another, PET-MAD, annealed them. r²SCAN+rVV10 then relaxed each glass's atoms and volume at 0 K. The melts were cooled under a load, which was chosen to bring six trial glasses near their measured densities. So fast a quench leaves more disorder than a real glass has, and the composition may really crystallise or unmix. The cells were relaxed in r²SCAN+rVV10 at one k-point, without spin, first by VASP and then more tightly by our DFT code, which moved a cell's atoms by up to 0.52 Å. The density, the neighbours, the spectrum and HSE06's levels are our DFT code's, of the cells as it left them. The moduli, the formation energy and any dielectric constant are VASP's, of the cells as VASP had left them. A cell counts as relaxed if no force is over 0.15 eV/Å. A learned potential proposes how the ions follow a strain or a field, and directions in which it slides are pinned. That can leave one cell's modulus a fifth too high. The moduli are Voigt's averages, an upper bound. Neighbours are counted within 0.4 Å of the sum of their covalent radii but not across four-membered rings, and their means are over the atoms. The mean bond length averages each kind of bond's median. The formation energy is from the elements' crystals and molecules, whose runs had their own cutoff and k-meshes, with no correction. The electrons' responses are plain r²SCAN's. The spectrum is our DFT code's, of independent electrons on a 2×2×2 mesh, with the empty bands raised by HSE06's shift. Tauc's line is fitted where α is 100,000 to 400,000 per cm. The index is at 1550 nm, from that spectrum alone. The index leaves out the defects' absorption, below the Tauc gap or under 0.25 eV in r²SCAN. A nearly gapless cell's index can be a fifth from the others'. The gap between a cell's HSE06 levels is left out where its gap at Γ in r²SCAN+rVV10 is under 0.25 eV, as such a cell may have a lower state with spin. In plain r²SCAN the mean gap of the cells whose HSE06 gaps are given is 0.50 eV at Γ, but 0.29 eV on the spectrum's mesh, so a gap at Γ can overstate a cell's band gap.", "check_against_measurements": {"summary": "Against measurements on chalcogenide films and glasses, this method's mean error, and its root-mean-square error in a change, were: density 3% low and 4% (32 cases, and 1 with no value); Young's modulus 14% low and 20% (32 cases); index 7% high and 11% (18 cases); dielectric constant κ 4% high and 24% (8 cases, and 2 with no value); Tauc gap 22% low and 29% (27 cases). Over amorphous materials of all sorts, they were 1% high and 2% for 50 bond lengths, and 1% high and 13% for 53 coordination numbers. Between like materials the Tauc gap did no better than predicting no change. There were too few cases to judge dielectric constant κ. No formation energy or thermal conductivity was compared. The check didn't have our DFT code's relaxation, spectra and levels, so the errors with those are untested.", "properties": {"density": {"bar": "met", "least_change_taken_as_resolved": "10%"}, "Young's modulus": {"bar": "missed, with an error in a change of 20%, against a bar of 13% and 44% for predicting no change", "least_change_taken_as_resolved": "22%"}, "refractive index": {"bar": "missed, with an error in a change of 11%, against a bar of 3.5% and 22% for predicting no change", "least_change_taken_as_resolved": "13%"}, "mean bond length": {"bar": "missed, with an error in a change of 2.7% among films, against a bar of 2% and 22% for predicting no change", "least_change_taken_as_resolved": "4%"}, "mean coordination number": {"bar": "missed, with an error in a change of 13% (15% among films), against a bar of 10% and 69% for predicting no change", "least_change_taken_as_resolved": "17%"}}, "failed": {"Tauc gap, between like materials": "an error in a change of 29%, against a bar of 9% and 24% for predicting no change"}}, "density_g_per_cm3": {"mean": 5.316, "standard_error": 0.029, "cells": 6}, "youngs_modulus_gpa": null, "refractive_index": {"mean": 4.61, "standard_error": 0.088, "cells": 6}, "tauc_gap_ev": {"mean": 0.632, "standard_error": 0.046, "cells": 6}, "mean_coordination": {"mean": 2.547, "standard_error": 0.015, "cells": 6}, "mean_bond_length_angstrom": {"mean": 2.662, "standard_error": 0.006, "cells": 6}, "formation_energy_ev_per_atom": {"mean": 0.104, "standard_error": 0.002, "cells": 6}, "reuss_lower_bound_on_youngs_modulus_gpa": null, "neighbours": {"As": {"As": {"number": 0.737, "median_distance_angstrom": 2.5}, "P": {"number": 0.649, "median_distance_angstrom": 2.376}, "Sb": {"number": 0.123, "median_distance_angstrom": 2.722}, "Te": {"number": 1.482, "median_distance_angstrom": 2.653}}, "P": {"As": {"number": 0.822, "median_distance_angstrom": 2.376}, "P": {"number": 1.644, "median_distance_angstrom": 2.229}, "Sb": {"number": 0.078, "median_distance_angstrom": 2.612}, "Te": {"number": 0.511, "median_distance_angstrom": 2.523}}, "Sb": {"As": {"number": 0.233, "median_distance_angstrom": 2.722}, "P": {"number": 0.117, "median_distance_angstrom": 2.612}, "Te": {"number": 2.933, "median_distance_angstrom": 2.887}}, "Te": {"As": {"number": 0.503, "median_distance_angstrom": 2.653}, "P": {"number": 0.137, "median_distance_angstrom": 2.523}, "Sb": {"number": 0.524, "median_distance_angstrom": 2.887}, "Te": {"number": 0.964, "median_distance_angstrom": 2.834}}}, "spectrum": {"note": "Near and below the gap it includes the defect states that so fast a quench leaves. There one cell's transition can dominate, and so coarse a mesh can exaggerate it. Points that those lowest transitions dominate are left out.", "photon_energy_ev": [0.1, 1.1, 1.6, 2.1, 2.6, 3.1, 3.6], "epsilon_2": [0.0, 7.609, 14.195, 17.807, 18.441, 16.714, 14.336]}, "each_cells_hse06_gap_between_levels_at_gamma_ev": [0.718, 0.598, 1.068, 0.365, 0.838, null], "hse06_shift_of_the_spectrum_ev": 0.287, "each_cells_refractive_index": [4.777, 4.311, 4.563, 4.96, 4.566, 4.556], "notes_on_the_results": {"why_null": "Values of youngs_modulus_gpa and reuss_lower_bound_on_youngs_modulus_gpa that aren't known to be sound are left out.", "remarks": ["Cell 1 gave no response to a field. As VASP had left it, its gap in r²SCAN is under 0.25 eV, which is too narrow for a finite field.", "Cell 2 gave no response to a field. As VASP had left it, its gap in r²SCAN is under 0.25 eV on the spectrum's finer mesh, which is too narrow for a finite field, and its response is left out.", "Cell 4 gave no response to a field. As VASP had left it, its gap in r²SCAN is under 0.25 eV, which is too narrow for a finite field.", "HSE06's highest filled and lowest empty levels at Γ may be a defect's.", "HSE06's shift is how much further apart it puts the six levels on each side of the gap, on average, than r²SCAN does.", "Tauc's line is fitted to the cells' mean r²SCAN spectrum of independent electrons, raised by HSE06's shift, where α is 100,000 to 400,000 cm⁻¹.", "The cells that have a spectrum have a mean density of 5.316 g/cm³.", "These cells' mean spectrum absorbs at the index's wavelength (α is about 50,000 cm⁻¹), so that figure is the real part."]}, "run_times": ["melt and quench on a learned NEP in LAMMPS, and an anneal on PET-MAD-S 1.6, 6 runs (100 atoms): 841 to 1,252 s each on 4 vCPUs (AMD EPYC).", "r²SCAN+rVV10 relaxation in our DFT code, 6 runs (100 atoms): 102 to 132 s each on 8 vCPUs (AMD EPYC).", "r²SCAN optical spectrum and HSE06 levels in our DFT code, 6 runs (100 atoms): 125 to 188 s each on 16 vCPUs (AMD EPYC, Intel Xeon)."]}